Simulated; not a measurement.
{"material": "ZrSi on Ga₂AsSb(001)", "family": "semiconductors under one contact", "design": {"semiconductor": "Ga2AsSb", "face": "(001)", "contact": "ZrSi"}, "name": "ZrSi on Ga₂AsSb(001)", "semiconductor": "Ga2AsSb", "semiconductor_face": "(001)", "contact": "ZrSi", "contact_structure": "FeB type", "contact_space_group": "Pnma", "spin": "none, so any magnetic order is left out", "terminating_element": null, "segregated_element": null, "method": "Periodic cells of alternating semiconductor and contact, each with two interfaces and its own orientation of the contact, which takes the strain. The learned potential PET-MAD chose each cell's endings and arrangement. Our DFT code then relaxed all but the semiconductor's middle in r²SCAN (PAW, 480 eV). A barrier joins r²SCAN's Fermi level to the bulk's HSE06 band edges through the electrostatic potential in that middle, with spin–orbit coupling in the valence edge. It and the interface energy are means of the cell's two interfaces. The interface energy is against the bulk semiconductor and the strained contact, whose strain energy is the learned potential's, at the chemical potentials given, which are in the middle of any range that is left free, and against the pure element for any added atoms. That with no reservoir has each cell at the potentials that favour it least, of those that the two crystals allow with the difference between the two mixed elements held as given. A relaxation has settled once its forces are under 0.12 eV/Å and the next step promises under 0.03 eV, or once they are under 0.35 eV/Å and two steps have gained under 0.03 eV.", "check_against_measurements": {"summary": "The calculated electron barriers were compared with 84 published values, for cleanly laid metals and a few silicides on 16 semiconductors, and their difference between two semiconductors under one contact was 0.42 eV off (root mean square), or 0.38 eV without two partly finished cases. Diamond, SiC, GaN and ZnO were then set aside, as their barriers had been 0.6 to 1.2 eV off in separate checks of changing the contact, and on the other eleven it was 0.30 eV off, against 0.58 eV for predicting none, with barriers that were 0.16 eV too low on average, and nearly 0.4 eV on ZnS, ZnTe and CdTe. The difference between two contacts on one III–V crystal was worse than predicting none, and so was that between two nitrides or other such compounds on Si or Ge. On Ge, counting a later comparison, six of the seven contacts that were calculated under 0.35 eV measure 0.49 to 0.60. The ordered alloys, InAs, GaSb, AlSb, AlP, BP, BAs, BeTe, CdSe, the polar faces of CdS, compound contacts on any of these but Si and Ge, hole barriers, interface energies and the effect of changing the face are unchecked.", "properties": {"electron barrier": {"bar": "missed, with an error in a change of 0.42 eV, against a bar of 0.40 and 1.50 for predicting no change, once two partly finished cases are counted", "least_change_taken_as_resolved": "0.45 eV"}}, "failed": {"a barrier's change between two contacts on one III–V crystal": "an error in a change of 0.22 eV, against a bar of 0.40 and 0.17 for predicting no change", "a barrier's change between two nitrides or other such compounds on Si or Ge": "an error in a change of 0.36 eV, against a bar of 0.40 and 0.26 for predicting no change"}}, "notes": ["arsenic's chemical potential is against its layers as r²SCAN relaxed them, which lie much further apart than in grey arsenic", "every interface is clean and at 0 K; the search lets the outer 3 to 4 Å of each crystal mix, which for a reactive metal can take up most or all of the contact, as that may be only 11 Å thick", "the search is short and can miss the lowest arrangement, and the barriers have no image lowering or band bending", "the k-mesh is shifted to leave out the zone's centre, so states at a band's very edge aren't sampled; a negative barrier means that the Fermi level lies in the band, and its size is rough", "VASP supplied the band edges' small steps from the k-mesh to the true extrema, and the spin–orbit shift", "the two mixed elements' chemical potentials differ as the energies of formation of GaAs and GaSb do, or as nearly as the contact allows", "Ga₂AsSb is an ordered crystal, which stands for the alloy with equal parts", "a parent compound's calculated gap is 0.2 to 0.4 eV too narrow, so this crystal's is probably narrower than the real alloy's"], "caution": "Some of these results are doubtful; see the notes after them.", "electron_barrier_eV": 0.09, "hole_barrier_eV": 0.32, "hse06_band_gap_eV": 0.41, "interface_energy_J_per_m2": 0.6, "interface_energy_with_no_reservoir_J_per_m2": 1.52, "values_are": "means over the cells", "cells_without_a_result": 0, "barrier_standard_error_eV": 0.1, "barrier_standard_error_is": "from the 0.14 eV by which such a contact's cells usually scatter", "chemical_potentials_against_the_elements_eV": {"Ga": -0.2, "As": -0.63, "Sb": -0.2, "Zr": -0.99, "Si": -0.99}, "cells": [{"contact_face": "(100)", "contact_strains_percent": [5.4, -1.5], "area_angstrom2": 104.6, "formula": "As30Ga53Sb24Si40Zr53", "electron_barrier_eV": 0.11, "hole_barrier_eV": 0.3, "interface_energy_J_per_m2": 0.64, "rough_electron_barriers_at_the_semiconductors_upper_and_lower_faces_from_the_field_in_its_middle_eV": [-0.01, 0.24], "k_mesh": [4, 2, 1], "largest_force_eV_per_angstrom": 0.097, "relaxation_settled": true, "thickest_mixed_layer_angstrom": 1.9, "contact_atoms": 93, "contact_atoms_over_3.6_angstrom_from_the_semiconductors": 70, "structure_from_the_learned_potential": {"lattice_angstrom": [[4.176, 8.351, 0.0], [-8.351, 8.351, 0.0], [-2.008, 3.161, 42.434]], "species": ["Si", "Si", "Si", "Si", "Si", "Si", "Si", "Si", "Si", "Si", "Zr", "Zr", "Zr", "Zr", "Zr", "Zr", "Zr", "Zr", "Zr", "Zr", "As", "As", "As", "Ga", "As", "As", "Zr", "Ga", "As", "Zr", "Ga", "Ga", "Ga", "Ga", "Sb", "Sb", "Sb", "Sb", "Sb", "Sb", "Ga", "Ga", "Ga", "Ga", "Ga", "Ga", "As", "As", "As", "As", "As", "As", "Ga", "Ga", "Ga", "Ga", "Ga", "Ga", "Sb", "Sb", "Sb", "Sb", "Sb", "Sb", "Ga", "Ga", "Ga", "Ga", "Ga", "Ga", "As", "As", "As", "As", "As", "As", "Ga", "Ga", "Ga", "Ga", "Ga", "Ga", "Sb", "Sb", "Sb", "Sb", "Sb", "Sb", "Ga", "Ga", "Ga", "Ga", "Ga", "Ga", "As", "As", "As", "As", "As", "As", "Ga", "Ga", "Ga", "Ga", "Ga", "Ga", "Sb", "Sb", "Sb", "Sb", "Sb", "Sb", "Ga", "Ga", "Ga", "Ga", "Ga", "Ga", "Zr", "As", "Ga", "As", "As", "As", "Ga", "As", "Ga", "Ga", "Ga", "As", "Zr", "Zr", "Zr", "Zr", "Zr", "Zr", "Zr", "Zr", "Zr", "Zr", "Si", "Si", "Si", "Si", "Si", "Si", "Si", "Si", "Si", "Si", "Zr", "Zr", "Zr", "Zr", "Zr", "Zr", "Zr", "Zr", "Zr", "Zr", "Si", "Si", "Si", "Si", "Si", "Si", "Si", "Si", "Si", "Si", "Zr", "Zr", "Zr", "Zr", "Zr", "Zr", "Zr", "Zr", "Zr", "Zr", "Si", "Si", "Si", "Si", "Si", "Si", "Si", "Si", "Si", "Si", "Zr", "Zr", "Zr", "Zr", "Zr", "Zr", "Zr", "Zr", "Zr", "Zr"], "cartesian_positions_angstrom": [[-5.269, 11.075, -17.4], [-1.89, 12.715, -17.378], [-2.75, 5.988, -17.364], [0.609, 7.713, -17.341], [-0.227, 1.021, -17.33], [0.733, 3.216, -16.845], [-4.21, 13.246, -16.81], [-1.722, 8.184, -16.756], [-5.084, 6.512, -16.754], [1.571, 9.887, -16.703], [-2.97, 10.619, -16.031], [-0.44, 5.582, -15.905], [2.908, 7.286, -15.872], [-6.232, 9.043, -15.862], [-3.834, 3.919, -15.798], [-5.948, 12.458, -14.966], [-3.319, 7.221, -14.821], [-0.861, 2.338, -14.804], [-0.088, 8.956, -14.737], [-2.549, 13.973, -14.727], [1.156, 6.512, -13.912], [-1.545, 11.432, -13.861], [-2.087, 4.742, -13.804], [-3.913, 16.48, -13.731], [-6.852, 10.472, -13.436], [-5.502, 7.728, -13.345], [-4.117, 10.14, -13.22], [-4.856, 13.978, -12.887], [-1.913, 8.324, -12.801], [0.305, 4.364, -12.463], [2.186, 10.408, -12.236], [-2.182, 14.154, -11.863], [-2.03, 6.204, -11.598], [-1.942, 10.442, -11.462], [-4.474, 10.482, -10.354], [0.115, 2.272, -10.28], [-4.37, 14.658, -10.324], [0.284, 6.171, -10.184], [0.318, 10.484, -10.24], [-4.246, 6.147, -10.229], [-4.192, 8.367, -8.764], [-0.0, 0.093, -8.756], [-4.244, 12.551, -8.724], [0.066, 8.359, -8.696], [-0.05, 4.179, -8.518], [-4.133, 4.163, -8.571], [-2.125, 12.505, -7.331], [-6.263, 8.345, -7.338], [-6.26, 12.524, -7.241], [2.122, 8.367, -7.29], [-2.105, 4.198, -7.168], [-2.079, 8.363, -7.366], [-2.094, 10.433, -5.933], [-6.27, 6.252, -5.936], [-6.261, 10.422, -5.912], [2.098, 6.268, -5.904], [2.088, 10.431, -5.881], [-2.088, 6.322, -5.898], [0.0, 10.439, -4.326], [-4.176, 6.264, -4.326], [-4.176, 10.439, -4.326], [-4.176, 14.615, -4.326], [0.0, 2.088, -4.326], [0.0, 6.264, -4.326], [-4.176, 4.176, -2.748], [-4.176, 8.351, -2.748], [-4.176, 12.527, -2.748], [0.0, 0.0, -2.748], [0.0, 4.176, -2.748], [0.0, 8.351, -2.748], [-2.088, 12.527, -1.374], [-6.264, 8.351, -1.374], [-6.264, 12.527, -1.374], [2.088, 8.351, -1.374], [-2.088, 4.176, -1.374], [-2.088, 8.351, -1.374], [-2.088, 10.439, 0.0], [-6.264, 6.264, 0.0], [-6.264, 10.439, 0.0], [2.088, 6.264, 0.0], [2.088, 10.439, 0.0], [-2.088, 6.264, 0.0], [0.0, 10.439, 1.579], [-4.176, 6.264, 1.579], [-4.176, 10.439, 1.579], [-4.176, 14.615, 1.579], [0.0, 2.088, 1.579], [0.0, 6.264, 1.579], [-4.176, 4.176, 3.158], [-4.176, 8.351, 3.158], [-4.176, 12.527, 3.158], [0.0, 0.0, 3.158], [0.0, 4.176, 3.158], [0.0, 8.351, 3.158], [-2.088, 12.527, 4.531], [-6.264, 8.351, 4.531], [-6.264, 12.527, 4.531], [2.088, 8.351, 4.531], [-2.088, 4.176, 4.531], [-2.088, 8.351, 4.531], [-2.058, 10.419, 5.901], [-6.329, 6.266, 5.884], [-6.208, 10.441, 5.989], [2.008, 6.229, 5.851], [2.202, 10.46, 5.885], [-2.201, 6.305, 5.932], [-4.285, 14.499, 7.399], [-0.059, 6.241, 7.456], [-4.32, 6.472, 7.523], [0.085, 10.398, 7.496], [0.028, 2.086, 7.592], [-4.0, 10.479, 7.701], [0.878, 8.212, 8.858], [-4.18, 4.295, 8.935], [3.552, 8.24, 8.922], [-0.07, 4.267, 9.154], [-4.732, 8.452, 9.434], [-3.94, 12.754, 9.419], [-1.912, 10.779, 9.958], [-6.353, 12.199, 10.439], [-2.229, 4.027, 10.558], [-3.672, 15.464, 10.906], [-0.427, 8.645, 10.975], [-3.52, 6.754, 11.052], [-6.252, 9.717, 11.168], [-1.027, 1.726, 11.123], [2.113, 7.68, 11.309], [-0.594, 12.807, 11.448], [-1.085, 6.233, 11.496], [-3.74, 11.15, 11.815], [-4.972, 13.691, 12.495], [0.052, 3.853, 12.464], [-5.776, 7.151, 12.591], [0.844, 10.507, 12.584], [-2.57, 8.831, 12.654], [-0.305, 0.452, 13.49], [0.456, 7.164, 13.582], [-2.902, 5.41, 13.584], [-2.028, 12.098, 13.693], [-5.364, 10.387, 13.783], [1.668, 4.701, 14.489], [-3.333, 14.667, 14.505], [-1.657, 3.048, 14.509], [-0.839, 9.694, 14.561], [-4.183, 8.015, 14.613], [1.557, 9.192, 15.03], [0.652, 2.516, 15.06], [-1.827, 7.493, 15.08], [-5.155, 5.841, 15.111], [-4.34, 12.528, 15.133], [-6.476, 8.401, 16.048], [-0.601, 5.085, 16.022], [-3.108, 10.076, 16.086], [2.736, 6.757, 16.005], [0.245, 11.753, 16.047], [-2.689, 13.421, 17.115], [-1.023, 1.73, 17.088], [-3.517, 6.731, 17.124], [-6.049, 11.749, 17.102], [-0.168, 8.406, 17.084], [-3.925, 15.862, 18.035], [-2.233, 4.18, 18.036], [-4.76, 9.181, 18.053], [1.104, 5.85, 18.023], [-1.4, 10.857, 18.051], [-4.583, 4.682, 18.628], [-7.1, 9.697, 18.619], [-1.235, 6.361, 18.621], [-3.758, 11.368, 18.628], [2.095, 8.03, 18.613], [-5.815, 7.13, 19.555], [0.039, 3.796, 19.55], [-2.467, 8.805, 19.558], [-4.978, 13.813, 19.553], [0.879, 10.473, 19.549], [-2.052, 12.14, 20.622], [-0.381, 0.45, 20.615], [-2.885, 5.464, 20.616], [-5.396, 10.469, 20.622], [0.458, 7.139, 20.613], [-3.334, 14.703, 21.551], [-1.666, 3.021, 21.548], [-4.17, 8.025, 21.552], [1.678, 4.687, 21.552], [-0.825, 9.706, 21.554], [-5.17, 5.843, 22.132], [0.678, 2.51, 22.129], [-1.83, 7.522, 22.136], [-4.332, 12.525, 22.136], [1.524, 9.199, 22.132], [-6.453, 8.415, 23.061], [-0.612, 5.072, 23.054], [-3.106, 10.079, 23.076], [2.743, 6.753, 23.049], [0.234, 11.766, 23.082], [-2.688, 13.416, 24.139], [-1.007, 1.757, 24.136], [-3.553, 6.723, 24.135], [-6.03, 11.729, 24.132], [-0.177, 8.44, 24.115]]}, "structure_relaxed_in_r2scan": {"lattice_angstrom": [[4.176, 8.351, 0.0], [-8.351, 8.351, 0.0], [-2.011, 3.158, 42.35]], "species": ["Si", "Si", "Si", "Si", "Si", "Si", "Si", "Si", "Si", "Si", "Zr", "Zr", "Zr", "Zr", "Zr", "Zr", "Zr", "Zr", "Zr", "Zr", "As", "As", "As", "Ga", "As", "As", "Zr", "Ga", "As", "Zr", "Ga", "Ga", "Ga", "Ga", "Sb", "Sb", "Sb", "Sb", "Sb", "Sb", "Ga", "Ga", "Ga", "Ga", "Ga", "Ga", "As", "As", "As", "As", "As", "As", "Ga", "Ga", "Ga", "Ga", "Ga", "Ga", "Sb", "Sb", "Sb", "Sb", "Sb", "Sb", "Ga", "Ga", "Ga", "Ga", "Ga", "Ga", "As", "As", "As", "As", "As", "As", "Ga", "Ga", "Ga", "Ga", "Ga", "Ga", "Sb", "Sb", "Sb", "Sb", "Sb", "Sb", "Ga", "Ga", "Ga", "Ga", "Ga", "Ga", "As", "As", "As", "As", "As", "As", "Ga", "Ga", "Ga", "Ga", "Ga", "Ga", "Sb", "Sb", "Sb", "Sb", "Sb", "Sb", "Ga", "Ga", "Ga", "Ga", "Ga", "Ga", "Zr", "As", "Ga", "As", "As", "As", "Ga", "As", "Ga", "Ga", "Ga", "As", "Zr", "Zr", "Zr", "Zr", "Zr", "Zr", "Zr", "Zr", "Zr", "Zr", "Si", "Si", "Si", "Si", "Si", "Si", "Si", "Si", "Si", "Si", "Zr", "Zr", "Zr", "Zr", "Zr", "Zr", "Zr", "Zr", "Zr", "Zr", "Si", "Si", "Si", "Si", "Si", "Si", "Si", "Si", "Si", "Si", "Zr", "Zr", "Zr", "Zr", "Zr", "Zr", "Zr", "Zr", "Zr", "Zr", "Si", "Si", "Si", "Si", "Si", "Si", "Si", "Si", "Si", "Si", "Zr", "Zr", "Zr", "Zr", "Zr", "Zr", "Zr", "Zr", "Zr", "Zr"], "cartesian_positions_angstrom": [[-5.263, 11.064, -17.39], [-1.882, 12.709, -17.374], [-2.738, 6.006, -17.352], [0.611, 7.725, -17.34], [-0.226, 1.027, -17.322], [0.739, 3.218, -16.827], [-4.204, 13.231, -16.81], [-1.727, 8.185, -16.738], [-5.082, 6.512, -16.748], [1.59, 9.892, -16.667], [-2.965, 10.642, -16.019], [-0.416, 5.59, -15.897], [2.915, 7.268, -15.888], [-6.263, 9.044, -15.845], [-3.83, 3.942, -15.803], [-5.925, 12.456, -14.964], [-3.352, 7.255, -14.817], [-0.846, 2.33, -14.779], [-0.093, 8.96, -14.736], [-2.537, 13.936, -14.727], [1.161, 6.543, -13.883], [-1.535, 11.429, -13.839], [-2.07, 4.75, -13.811], [-3.952, 16.528, -13.695], [-6.826, 10.516, -13.409], [-5.551, 7.739, -13.34], [-4.097, 10.124, -13.201], [-4.849, 14.012, -12.915], [-1.892, 8.327, -12.785], [0.296, 4.372, -12.466], [2.206, 10.348, -12.238], [-2.147, 14.138, -11.839], [-2.028, 6.201, -11.635], [-1.945, 10.451, -11.454], [-4.527, 10.478, -10.329], [0.167, 2.258, -10.283], [-4.336, 14.643, -10.334], [0.292, 6.189, -10.187], [0.317, 10.473, -10.232], [-4.221, 6.151, -10.229], [-4.197, 8.372, -8.757], [-0.006, 0.087, -8.757], [-4.25, 12.545, -8.709], [0.05, 8.356, -8.688], [-0.061, 4.183, -8.534], [-4.14, 4.152, -8.569], [-2.127, 12.505, -7.323], [-6.274, 8.341, -7.332], [-6.27, 12.52, -7.238], [2.117, 8.356, -7.292], [-2.115, 4.196, -7.171], [-2.089, 8.359, -7.36], [-2.095, 10.432, -5.932], [-6.271, 6.249, -5.935], [-6.262, 10.418, -5.912], [2.099, 6.263, -5.902], [2.086, 10.427, -5.886], [-2.09, 6.317, -5.898], [0.0, 10.439, -4.326], [-4.176, 6.264, -4.326], [-4.176, 10.439, -4.326], [-4.176, 14.615, -4.326], [0.0, 2.088, -4.326], [0.0, 6.264, -4.326], [-4.176, 4.176, -2.748], [-4.176, 8.351, -2.748], [-4.176, 12.527, -2.748], [0.0, 0.0, -2.748], [0.0, 4.176, -2.748], [0.0, 8.351, -2.748], [-2.088, 12.527, -1.374], [-6.264, 8.351, -1.374], [-6.264, 12.527, -1.374], [2.088, 8.351, -1.374], [-2.088, 4.176, -1.374], [-2.088, 8.351, -1.374], [-2.088, 10.439, 0.0], [-6.264, 6.264, 0.0], [-6.264, 10.439, 0.0], [2.088, 6.264, 0.0], [2.088, 10.439, 0.0], [-2.088, 6.264, 0.0], [0.0, 10.439, 1.579], [-4.176, 6.264, 1.579], [-4.176, 10.439, 1.579], [-4.176, 14.615, 1.579], [0.0, 2.088, 1.579], [0.0, 6.264, 1.579], [-4.176, 4.176, 3.158], [-4.176, 8.351, 3.158], [-4.176, 12.527, 3.158], [0.0, 0.0, 3.158], [0.0, 4.176, 3.158], [0.0, 8.351, 3.158], [-2.088, 12.527, 4.531], [-6.264, 8.351, 4.531], [-6.264, 12.527, 4.531], [2.088, 8.351, 4.531], [-2.088, 4.176, 4.531], [-2.088, 8.351, 4.531], [-2.07, 10.418, 5.908], [-6.338, 6.263, 5.887], [-6.207, 10.439, 5.986], [1.991, 6.222, 5.86], [2.208, 10.466, 5.878], [-2.199, 6.307, 5.932], [-4.297, 14.52, 7.409], [-0.073, 6.275, 7.478], [-4.322, 6.437, 7.522], [0.091, 10.436, 7.475], [0.028, 2.09, 7.586], [-4.02, 10.482, 7.667], [0.878, 8.284, 8.85], [-4.161, 4.288, 8.98], [3.495, 8.269, 8.954], [-0.075, 4.26, 9.143], [-4.807, 8.425, 9.372], [-3.913, 12.756, 9.358], [-1.947, 10.835, 9.985], [-6.356, 12.215, 10.406], [-2.206, 4.06, 10.595], [-3.688, 15.519, 10.925], [-0.402, 8.708, 10.948], [-3.53, 6.805, 11.045], [-6.225, 9.77, 11.167], [-1.061, 1.733, 11.115], [2.128, 7.662, 11.486], [-0.577, 12.841, 11.498], [-1.085, 6.254, 11.553], [-3.74, 11.035, 11.836], [-4.914, 13.616, 12.476], [0.069, 3.826, 12.49], [-5.77, 7.152, 12.608], [0.865, 10.512, 12.607], [-2.49, 8.768, 12.698], [-0.302, 0.495, 13.527], [0.455, 7.175, 13.632], [-2.884, 5.43, 13.631], [-2.043, 12.091, 13.703], [-5.348, 10.379, 13.805], [1.673, 4.713, 14.475], [-3.319, 14.657, 14.51], [-1.645, 3.05, 14.543], [-0.819, 9.694, 14.584], [-4.168, 8.014, 14.616], [1.565, 9.188, 15.07], [0.672, 2.512, 15.096], [-1.818, 7.482, 15.142], [-5.15, 5.834, 15.128], [-4.335, 12.528, 15.15], [-6.463, 8.392, 16.041], [-0.583, 5.084, 16.023], [-3.102, 10.076, 16.075], [2.742, 6.75, 15.998], [0.25, 11.752, 16.038], [-2.682, 13.424, 17.119], [-1.015, 1.731, 17.11], [-3.525, 6.741, 17.149], [-6.045, 11.751, 17.119], [-0.157, 8.412, 17.115], [-3.92, 15.862, 18.015], [-2.232, 4.18, 18.023], [-4.757, 9.182, 18.034], [1.109, 5.854, 18.009], [-1.395, 10.857, 18.034], [-4.578, 4.68, 18.629], [-7.095, 9.699, 18.62], [-1.236, 6.367, 18.62], [-3.75, 11.368, 18.619], [2.102, 8.03, 18.618], [-5.812, 7.125, 19.525], [0.043, 3.799, 19.514], [-2.465, 8.802, 19.523], [-4.969, 13.804, 19.515], [0.884, 10.468, 19.52], [-2.047, 12.135, 20.612], [-0.374, 0.453, 20.605], [-2.883, 5.46, 20.61], [-5.386, 10.467, 20.606], [0.462, 7.135, 20.6], [-3.329, 14.701, 21.507], [-1.66, 3.02, 21.499], [-4.168, 8.024, 21.506], [1.68, 4.688, 21.503], [-0.821, 9.706, 21.506], [-5.165, 5.837, 22.108], [0.687, 2.508, 22.101], [-1.828, 7.518, 22.105], [-4.326, 12.518, 22.11], [1.528, 9.196, 22.1], [-6.447, 8.415, 23.004], [-0.612, 5.078, 22.978], [-3.102, 10.074, 23.014], [2.742, 6.748, 22.98], [0.244, 11.764, 23.018], [-2.684, 13.415, 24.099], [-1.005, 1.76, 24.086], [-3.55, 6.731, 24.096], [-6.032, 11.74, 24.086], [-0.179, 8.444, 24.066]]}}, {"contact_face": "(011)", "contact_strains_percent": [1.1, -5.8], "area_angstrom2": 87.2, "formula": "As24Ga42Sb20Si32Zr41", "electron_barrier_eV": 0.06, "hole_barrier_eV": 0.35, "interface_energy_J_per_m2": 0.55, "k_mesh": [4, 4, 1], "largest_force_eV_per_angstrom": 0.081, "relaxation_settled": true, "thickest_mixed_layer_angstrom": 1.0, "contact_atoms": 73, "contact_atoms_over_3.6_angstrom_from_the_semiconductors": 51, "structure_from_the_learned_potential": {"lattice_angstrom": [[4.176, 8.351, 0.0], [-8.351, 4.176, 0.0], [-3.529, 1.779, 40.076]], "species": ["Zr", "Zr", "Zr", "Zr", "Si", "Si", "Si", "Si", "Si", "Si", "Si", "Si", "Zr", "Zr", "Zr", "Zr", "Zr", "Zr", "Zr", "Zr", "Ga", "Ga", "As", "As", "As", "As", "Ga", "Ga", "Ga", "Ga", "Zr", "Sb", "Sb", "Sb", "Sb", "Sb", "Ga", "Ga", "Ga", "Ga", "Ga", "As", "As", "As", "As", "As", "Ga", "Ga", "Ga", "Ga", "Ga", "Sb", "Sb", "Sb", "Sb", "Sb", "Ga", "Ga", "Ga", "Ga", "Ga", "As", "As", "As", "As", "As", "Ga", "Ga", "Ga", "Ga", "Ga", "Sb", "Sb", "Sb", "Sb", "Sb", "Ga", "Ga", "Ga", "Ga", "Ga", "As", "As", "As", "As", "As", "Ga", "Ga", "Ga", "Ga", "Ga", "Sb", "Sb", "Sb", "Sb", "Sb", "Ga", "Ga", "Ga", "Ga", "Ga", "As", "As", "As", "As", "As", "Ga", "Zr", "Zr", "Zr", "Zr", "Zr", "Zr", "Zr", "Zr", "Si", "Si", "Si", "Si", "Si", "Si", "Si", "Si", "Zr", "Zr", "Zr", "Zr", "Zr", "Zr", "Zr", "Zr", "Si", "Si", "Si", "Si", "Si", "Si", "Si", "Si", "Zr", "Zr", "Zr", "Zr", "Zr", "Zr", "Zr", "Zr", "Si", "Si", "Si", "Si", "Si", "Si", "Si", "Si", "Zr", "Zr", "Zr", "Zr"], "cartesian_positions_angstrom": [[-4.316, 2.586, -17.817], [1.957, 4.668, -17.803], [1.854, 8.119, -17.802], [-4.398, 6.038, -17.79], [-2.312, 4.445, -17.032], [-0.846, 8.427, -17.021], [-4.429, 10.712, -17.011], [-7.097, 6.352, -16.996], [0.351, 6.409, -16.295], [-5.878, 4.325, -16.282], [-2.127, 2.107, -16.275], [-4.216, 8.395, -16.212], [-2.227, 6.735, -15.373], [-0.197, 3.916, -15.36], [-0.127, 0.515, -15.368], [-2.312, 10.182, -15.357], [-3.696, 3.867, -14.85], [2.485, 6.056, -14.795], [-5.652, 6.699, -14.773], [0.588, 8.741, -14.796], [-6.014, 4.237, -13.42], [-1.747, 2.037, -13.504], [-3.922, 11.26, -13.296], [-1.555, 8.412, -13.228], [-1.667, 4.683, -13.171], [1.691, 4.277, -12.913], [-3.791, 5.96, -12.925], [0.323, 6.542, -12.826], [-0.229, 10.546, -12.72], [0.739, 1.945, -12.68], [-4.013, 8.73, -12.475], [-0.698, 2.033, -10.429], [-3.432, 6.392, -10.237], [-0.501, 6.315, -10.207], [-0.635, 10.489, -10.108], [-3.562, 10.4, -10.08], [-0.064, 4.066, -8.852], [0.014, 0.103, -8.792], [-4.152, 4.262, -8.681], [-0.067, 8.346, -8.6], [-4.028, 8.401, -8.483], [-6.27, 4.307, -7.324], [2.069, 4.165, -7.417], [2.1, 8.318, -7.362], [-2.068, 4.128, -7.301], [-2.029, 8.331, -7.083], [-2.084, 10.537, -5.888], [-6.269, 6.33, -5.915], [2.079, 6.242, -5.954], [-2.092, 2.04, -5.921], [-2.081, 6.184, -5.855], [-4.176, 2.088, -4.326], [-4.176, 6.264, -4.326], [-4.176, 10.439, -4.326], [0.0, 2.088, -4.326], [0.0, 6.264, -4.326], [-4.176, 4.176, -2.748], [-4.176, 8.351, -2.748], [0.0, 0.0, -2.748], [0.0, 4.176, -2.748], [0.0, 8.351, -2.748], [-6.264, 4.176, -1.374], [2.088, 4.176, -1.374], [2.088, 8.351, -1.374], [-2.088, 4.176, -1.374], [-2.088, 8.351, -1.374], [-2.088, 10.439, 0.0], [-6.264, 6.264, 0.0], [2.088, 6.264, 0.0], [-2.088, 2.088, 0.0], [-2.088, 6.264, 0.0], [-4.176, 2.088, 1.579], [-4.176, 6.264, 1.579], [-4.176, 10.439, 1.579], [0.0, 2.088, 1.579], [0.0, 6.264, 1.579], [-4.176, 4.176, 3.158], [-4.176, 8.351, 3.158], [0.0, 0.0, 3.158], [0.0, 4.176, 3.158], [0.0, 8.351, 3.158], [-6.264, 4.176, 4.531], [2.088, 4.176, 4.531], [2.088, 8.351, 4.531], [-2.088, 4.176, 4.531], [-2.088, 8.351, 4.531], [-2.043, 10.434, 5.901], [-6.224, 6.275, 5.904], [2.055, 6.26, 5.897], [-2.107, 2.081, 5.921], [-2.138, 6.273, 5.909], [-4.169, 10.35, 7.415], [0.026, 2.122, 7.462], [-0.045, 6.322, 7.474], [-4.186, 6.168, 7.569], [0.009, 10.443, 7.564], [-8.316, 4.123, 8.873], [-0.18, 4.229, 8.998], [-4.095, 8.318, 9.063], [-4.085, 4.103, 9.3], [-0.014, 8.341, 9.166], [1.933, 4.498, 10.361], [2.293, 8.415, 10.34], [-6.508, 3.756, 10.554], [-2.091, 8.382, 10.624], [-1.684, 4.326, 10.97], [-6.458, 6.235, 11.163], [-4.414, 7.972, 12.121], [-4.306, 4.618, 12.081], [-2.49, 1.883, 12.157], [1.813, 6.582, 12.188], [-1.752, 10.151, 12.726], [-1.62, 6.567, 12.748], [-7.975, 4.543, 12.828], [0.335, 3.771, 12.843], [0.237, 8.456, 13.58], [-4.348, 10.362, 13.583], [-5.954, 6.364, 13.648], [-2.286, 4.134, 13.777], [-5.769, 4.048, 14.356], [-1.072, 2.123, 14.409], [0.467, 6.083, 14.406], [-3.077, 8.408, 14.38], [2.428, 7.952, 15.179], [-5.794, 8.682, 15.184], [-3.747, 2.418, 15.21], [-3.804, 5.899, 15.209], [-0.998, 7.928, 15.99], [-7.282, 5.841, 15.975], [-3.018, 10.754, 15.959], [-0.919, 4.466, 16.036], [1.042, 6.321, 16.798], [-5.233, 4.243, 16.79], [-1.615, 1.954, 16.809], [-3.68, 8.241, 16.794], [-2.423, 6.243, 17.534], [3.825, 8.324, 17.515], [-0.883, 10.241, 17.529], [1.237, 3.969, 17.533], [-5.175, 9.994, 18.352], [-3.097, 3.73, 18.36], [1.156, 8.628, 18.356], [-5.09, 6.544, 18.35], [-0.291, 5.794, 19.116], [-6.566, 3.71, 19.103], [-2.304, 8.602, 19.112], [-0.216, 2.337, 19.109], [1.729, 4.184, 19.937], [-0.364, 10.447, 19.937], [3.292, 8.183, 19.936], [-2.957, 6.095, 19.939], [-1.692, 4.104, 20.671], [-3.79, 10.374, 20.663], [-0.169, 8.097, 20.674], [-6.429, 6.007, 20.661], [-4.47, 7.864, 21.441], [-2.387, 1.601, 21.462], [1.875, 6.495, 21.479], [-4.37, 4.404, 21.462]]}, "structure_relaxed_in_r2scan": {"lattice_angstrom": [[4.176, 8.351, 0.0], [-8.351, 4.176, 0.0], [-3.499, 1.742, 40.133]], "species": ["Zr", "Zr", "Zr", "Zr", "Si", "Si", "Si", "Si", "Si", "Si", "Si", "Si", "Zr", "Zr", "Zr", "Zr", "Zr", "Zr", "Zr", "Zr", "Ga", "Ga", "As", "As", "As", "As", "Ga", "Ga", "Ga", "Ga", "Zr", "Sb", "Sb", "Sb", "Sb", "Sb", "Ga", "Ga", "Ga", "Ga", "Ga", "As", "As", "As", "As", "As", "Ga", "Ga", "Ga", "Ga", "Ga", "Sb", "Sb", "Sb", "Sb", "Sb", "Ga", "Ga", "Ga", "Ga", "Ga", "As", "As", "As", "As", "As", "Ga", "Ga", "Ga", "Ga", "Ga", "Sb", "Sb", "Sb", "Sb", "Sb", "Ga", "Ga", "Ga", "Ga", "Ga", "As", "As", "As", "As", "As", "Ga", "Ga", "Ga", "Ga", "Ga", "Sb", "Sb", "Sb", "Sb", "Sb", "Ga", "Ga", "Ga", "Ga", "Ga", "As", "As", "As", "As", "As", "Ga", "Zr", "Zr", "Zr", "Zr", "Zr", "Zr", "Zr", "Zr", "Si", "Si", "Si", "Si", "Si", "Si", "Si", "Si", "Zr", "Zr", "Zr", "Zr", "Zr", "Zr", "Zr", "Zr", "Si", "Si", "Si", "Si", "Si", "Si", "Si", "Si", "Zr", "Zr", "Zr", "Zr", "Zr", "Zr", "Zr", "Zr", "Si", "Si", "Si", "Si", "Si", "Si", "Si", "Si", "Zr", "Zr", "Zr", "Zr"], "cartesian_positions_angstrom": [[-4.346, 2.61, -17.824], [1.932, 4.683, -17.828], [1.847, 8.156, -17.82], [-4.412, 6.053, -17.814], [-2.344, 4.464, -17.046], [-0.862, 8.453, -17.022], [-4.452, 10.729, -17.016], [-7.109, 6.367, -17.004], [0.348, 6.425, -16.332], [-5.897, 4.344, -16.273], [-2.144, 2.122, -16.278], [-4.229, 8.409, -16.25], [-2.251, 6.755, -15.395], [-0.236, 3.968, -15.365], [-0.155, 0.536, -15.355], [-2.337, 10.2, -15.368], [-3.707, 3.877, -14.854], [2.463, 6.04, -14.816], [-5.663, 6.721, -14.79], [0.59, 8.708, -14.797], [-6.033, 4.28, -13.426], [-1.795, 2.061, -13.487], [-3.977, 11.29, -13.306], [-1.571, 8.392, -13.234], [-1.693, 4.713, -13.15], [1.735, 4.256, -12.884], [-3.808, 6.023, -12.92], [0.361, 6.532, -12.809], [-0.286, 10.561, -12.739], [0.674, 1.967, -12.733], [-3.985, 8.828, -12.48], [-0.682, 2.018, -10.427], [-3.426, 6.355, -10.201], [-0.511, 6.298, -10.187], [-0.604, 10.465, -10.091], [-3.505, 10.398, -10.024], [-0.05, 4.049, -8.84], [0.044, 0.112, -8.766], [-4.144, 4.248, -8.656], [-0.057, 8.326, -8.569], [-4.009, 8.377, -8.471], [-6.258, 4.302, -7.294], [2.071, 4.167, -7.398], [2.117, 8.312, -7.339], [-2.059, 4.107, -7.287], [-2.017, 8.325, -7.052], [-2.082, 10.533, -5.885], [-6.266, 6.339, -5.908], [2.082, 6.235, -5.949], [-2.09, 2.03, -5.917], [-2.077, 6.166, -5.856], [-4.176, 2.088, -4.326], [-4.176, 6.264, -4.326], [-4.176, 10.439, -4.326], [0.0, 2.088, -4.326], [0.0, 6.264, -4.326], [-4.176, 4.176, -2.748], [-4.176, 8.351, -2.748], [0.0, 0.0, -2.748], [0.0, 4.176, -2.748], [0.0, 8.351, -2.748], [-6.264, 4.176, -1.374], [2.088, 4.176, -1.374], [2.088, 8.351, -1.374], [-2.088, 4.176, -1.374], [-2.088, 8.351, -1.374], [-2.088, 10.439, 0.0], [-6.264, 6.264, 0.0], [2.088, 6.264, 0.0], [-2.088, 2.088, 0.0], [-2.088, 6.264, 0.0], [-4.176, 2.088, 1.579], [-4.176, 6.264, 1.579], [-4.176, 10.439, 1.579], [0.0, 2.088, 1.579], [0.0, 6.264, 1.579], [-4.176, 4.176, 3.158], [-4.176, 8.351, 3.158], [0.0, 0.0, 3.158], [0.0, 4.176, 3.158], [0.0, 8.351, 3.158], [-6.264, 4.176, 4.531], [2.088, 4.176, 4.531], [2.088, 8.351, 4.531], [-2.088, 4.176, 4.531], [-2.088, 8.351, 4.531], [-2.047, 10.436, 5.899], [-6.231, 6.275, 5.897], [2.067, 6.26, 5.892], [-2.1, 2.081, 5.932], [-2.133, 6.272, 5.901], [-4.167, 10.348, 7.419], [0.035, 2.118, 7.476], [-0.039, 6.311, 7.452], [-4.19, 6.174, 7.542], [-0.008, 10.494, 7.556], [-8.303, 4.108, 8.896], [-0.211, 4.236, 9.02], [-4.125, 8.308, 9.066], [-4.135, 4.149, 9.298], [-0.043, 8.363, 9.1], [1.919, 4.543, 10.393], [2.228, 8.442, 10.277], [-6.521, 3.704, 10.592], [-2.106, 8.362, 10.584], [-1.669, 4.357, 11.032], [-6.481, 6.235, 11.157], [-4.414, 7.981, 12.093], [-4.303, 4.614, 12.042], [-2.473, 1.862, 12.159], [1.852, 6.62, 12.164], [-1.732, 10.128, 12.717], [-1.639, 6.581, 12.787], [-7.945, 4.53, 12.839], [0.342, 3.795, 12.849], [0.265, 8.449, 13.586], [-4.338, 10.355, 13.592], [-5.953, 6.358, 13.644], [-2.278, 4.13, 13.765], [-5.742, 4.045, 14.346], [-1.059, 2.127, 14.402], [0.484, 6.1, 14.386], [-3.08, 8.405, 14.376], [2.447, 7.961, 15.188], [-5.801, 8.685, 15.185], [-3.744, 2.412, 15.207], [-3.779, 5.906, 15.202], [-0.99, 7.928, 15.976], [-7.272, 5.844, 15.971], [-3.019, 10.757, 15.955], [-0.919, 4.47, 16.031], [1.044, 6.323, 16.806], [-5.227, 4.241, 16.79], [-1.607, 1.961, 16.815], [-3.666, 8.241, 16.796], [-2.414, 6.245, 17.544], [3.838, 8.323, 17.529], [-0.877, 10.233, 17.531], [1.239, 3.964, 17.538], [-5.156, 9.999, 18.353], [-3.083, 3.734, 18.367], [1.153, 8.619, 18.366], [-5.096, 6.536, 18.353], [-0.274, 5.787, 19.136], [-6.542, 3.702, 19.13], [-2.309, 8.596, 19.138], [-0.218, 2.322, 19.133], [1.742, 4.18, 19.956], [-0.345, 10.438, 19.961], [3.299, 8.177, 19.96], [-2.957, 6.088, 19.961], [-1.694, 4.088, 20.69], [-3.787, 10.362, 20.688], [-0.156, 8.082, 20.69], [-6.415, 5.992, 20.684], [-4.455, 7.852, 21.481], [-2.363, 1.583, 21.511], [1.884, 6.476, 21.508], [-4.367, 4.381, 21.514]]}}], "notes_on_the_results": {"notes": ["at electron barriers under 0.19 eV the Fermi level is inside r²SCAN's own conduction band, whose electrons may hold the barrier up", "in 1 of its 2 cells the two crystals have mixed, so the interface isn't abrupt: the barrier there is that of the mixed layer found, and not of the contact's own crystal and face, and the interface energy includes the heat of that reaction, as far as this thin cell and short search let it go", "the search could add or remove atoms at the chemical potentials given, as if from a reservoir, and the interface energy includes what that gained; had the two crystals been their only source, with pure elements left over or the alloy's proportions shifted, the same cells would give 1.52 J/m², or less if those elements reacted in turn", "along (001) this ordered alloy is a stack of pure planes, and the search tried only three of each face's four endings, so which parent compound's layer meets the contact, and a surplus of up to a plane, may come from that limit or from only a slight preference"]}, "run_times": ["structure search with the learned potential PET-MAD, 4 runs (159 to 200 atoms): 648 to 1,283 s each on 16 vCPUs (AMD EPYC, Intel Xeon).", "r²SCAN relaxation in our DFT code (200 atoms): 228 s on 60 vCPUs (Intel Xeon).", "r²SCAN single point in our DFT code (200 atoms): 611 s on 60 vCPUs (Intel Xeon).", "r²SCAN relaxation in our DFT code (159 atoms): 163 s on 16 vCPUs (AMD EPYC).", "r²SCAN single point in our DFT code (159 atoms): 162 s on 60 vCPUs (AMD EPYC)."]}